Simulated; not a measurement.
{"formula": "Ca3Pt2P3", "space_group": "Cmcm", "property": "plasma frequency and Fermi velocity", "method": {"name": "r²SCAN", "program": "The DFT code and BoltzTraP2 26.3.1", "known_error": "In our tests on 28 metals, its plasma frequencies missed the measured ones by 13% in the median and were mostly too high, most of all in the magnets Fe and FeSn, at 1.7 and 2.6 times the measured."}, "notes": ["BoltzTraP2 interpolated the bands from 147 irreducible k-points. The sums over the Fermi surface are at 300 K, without spin–orbit coupling. The plasma frequency is Drude's, unscreened. All electrons are taken to have one mean free path λ, which isn't calculated. Correlations that make electrons heavier are left out."], "values": {"plasma_frequency_eV": 2.79, "rms_fermi_velocity_1e5_m_per_s": 4.83, "resistivity_times_mean_free_path_1e-16_ohm_m2": 34.2, "lowest_plasma_frequency_eV": 1.07, "highest_plasma_frequency_eV": 4.43, "resistivity_times_mean_free_path_along_best_axis_1e-16_ohm_m2": 15.0, "resistivity_times_mean_free_path_along_worst_axis_1e-16_ohm_m2": 178}, "structure": {"cell": {"a": 4.14, "b": 10.553, "c": 14.848}, "sites": [["Ca", "4c", 0, 0.0606, 0.25], ["Ca", "8f", 0, 0.3501, 0.0957], ["Pt", "8f", 0, 0.3641, 0.6161], ["P", "4c", 0, 0.7699, 0.25], ["P", "8f", 0, 0.0737, 0.054]], "relaxed_in": "r²SCAN", "starting_structure": "a calculated one from the Alexandria database"}, "ground_state": {"method": "r²SCAN", "program": "dft", "energy_above_hull_meV_per_atom": 49, "magnetic_order": "none"}, "notes_on_the_results": {"notes": ["The plasma frequency is 4.43 eV along a, 1.59 along b and 1.07 along c, with a root mean square of 2.79. On their own k-mesh, these sums have 0.26 states per eV and atom at the Fermi level.", "The resistivity times λ is 15.0 × 10⁻¹⁶ Ω m² along a, 65.0 along b and 178 along c, with a harmonic mean of 34.2."]}, "run_times": {"this_property": ["r²SCAN single point with band energies, 3 runs (16 atoms, 160 k-points): from 14 s (bands at 60 k-points) to 41 s (bands at 320 k-points) on 16 vCPUs (AMD EPYC), summing to 79 s.", "BoltzTraP2, band interpolation and Boltzmann transport, 2 runs (16 atoms, 5 bands): 3 s (60 irreducible k-points) and 3 s (147 irreducible k-points) on 4 vCPUs (AMD EPYC).", "Together these used 21 vCPU-minutes."]}}